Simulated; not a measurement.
{"formula": "GaAlF6", "space_group": "R-3", "property": "infrared spectrum", "method": {"name": "r²SCAN, from the harmonic vibrations at Γ and the Born charges", "program": "dft", "known_error": "In our tests of r²SCAN on 200 measured infrared and Raman lines of 41 crystals, half of the frequencies were within 1.6% and nine in ten within 7%, soft ones worst, but no intensity was compared with a measurement."}, "notes": ["By symmetry, the optical modes are 3Ag + 3Eg, seen in Raman spectra alone; and 4Au + 4Eu, seen in infrared spectra alone.", "Only a few kinds of bond are examined in naming a mode's motion, so it may also stretch others.", "The lines are at their harmonic, transverse frequencies. Stability away from Γ wasn't calculated. Intensities are areas, averaged over directions and for a mole of the formula as it's written. A relative one has the largest as 100, and is null where symmetry forbids the line. Brackets give the direction of the field that is absorbed. Only the main shares of the kinetic energy are given.", "The remaining notes are on the crystal's structure and ground state.", "The gap of a halide in r²SCAN is typically 25 to 35% too narrow, by our tests."], "values": {"infrared_active_lines": 8, "strongest_line_cm-1": 617, "its_intensity_km_per_mol": 941, "total_intensity_km_per_mol": 2588, "highest_polar_longitudinal_frequency_cm-1": 750, "lines": [{"frequency_cm-1": 138, "symmetry": "Eg", "relative_intensity": null, "raman_active": true, "kinetic_energy": "F 100%"}, {"frequency_cm-1": 214, "symmetry": "Eu (⊥ c)", "relative_intensity": 7, "raman_active": false, "kinetic_energy": "F 93%"}, {"frequency_cm-1": 218, "symmetry": "Ag", "relative_intensity": null, "raman_active": true, "kinetic_energy": "F 100%"}, {"frequency_cm-1": 234, "symmetry": "Au (∥ c)", "relative_intensity": 16, "raman_active": false, "kinetic_energy": "F 68%, Ga 32%"}, {"frequency_cm-1": 268, "symmetry": "Eu (⊥ c)", "relative_intensity": 44, "raman_active": false, "kinetic_energy": "F 52%, Ga 38%"}, {"frequency_cm-1": 282, "symmetry": "Au (∥ c)", "relative_intensity": 17, "raman_active": false, "kinetic_energy": "F 83%"}, {"frequency_cm-1": 339, "symmetry": "Ag", "relative_intensity": null, "raman_active": true, "kinetic_energy": "F 100%"}, {"frequency_cm-1": 359, "symmetry": "Eg", "relative_intensity": null, "raman_active": true, "kinetic_energy": "F 100%"}, {"frequency_cm-1": 451, "symmetry": "Eg", "relative_intensity": null, "raman_active": true, "kinetic_energy": "F 100%", "motion": "stretches Ga–F and Al–F"}, {"frequency_cm-1": 464, "symmetry": "Eu (⊥ c)", "relative_intensity": 29, "raman_active": false, "kinetic_energy": "Al 55%, F 25%, Ga 19%"}, {"frequency_cm-1": 465, "symmetry": "Au (∥ c)", "relative_intensity": 2, "raman_active": false, "kinetic_energy": "Al 52%, Ga 25%, F 23%"}, {"frequency_cm-1": 610, "symmetry": "Au (∥ c)", "relative_intensity": 60, "raman_active": false, "kinetic_energy": "F 71%, Al 27%", "motion": "stretches Al–F"}, {"frequency_cm-1": 617, "symmetry": "Eu (⊥ c)", "relative_intensity": 100, "raman_active": false, "kinetic_energy": "F 76%, Al 22%", "motion": "stretches Al–F"}, {"frequency_cm-1": 681, "symmetry": "Ag", "relative_intensity": null, "raman_active": true, "kinetic_energy": "F 100%", "motion": "stretches Ga–F and Al–F"}]}, "structure": {"cell": {"a": 4.903, "c": 12.792}, "sites": [["Ga", "3a", 0, 0, 0], ["Al", "3b", 0, 0, 0.5], ["F", "18f", 0.0082, 0.3986, 0.2481]], "relaxed_in": "r²SCAN", "starting_structure": "a calculated one from the Alexandria database"}, "ground_state": {"method": "r²SCAN", "program": "dft", "energy_above_hull_meV_per_atom": 4, "magnetic_order": "none"}, "notes_on_the_results": {"notes": ["The Born charges, as means over directions and each element's atoms, are 3.09 for Ga, 3.08 for Al and −1.03 for F. A line's dipole needn't follow from the mean Born charges, since their principal values run from −1.65 to −0.70 for F."]}, "run_times": {"this_property": ["r²SCAN DFPT Γ-point phonons, permittivity and Born charges with their ground state (8 atoms, 100 k-points, further k-points of its own for the field's response): 11 s on 16 vCPUs (AMD EPYC)."]}}